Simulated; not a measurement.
{"fragment": "SiH2Cl", "formula": "SiH2Cl", "covered_by": "Si*, 12 in the cell, or 8.8 a nm²", "face": "C54-TiSi₂(111)", "about": "Part of a network of reactions for the thermal atomic layer deposition of TiSi2 on itself. The slab was cut from the crystal at rev-vdW-DF2's lattice (a = 4.805, b = 8.267, c = 8.541 Å), and is 6.9 Å thick, with its lowest 42% of atoms held and Si outermost. In rev-vdW-DF2 it had the lowest surface energy of 26 endings of 9 low-index faces that aren't polar, each in its smallest cell, at chemical potentials midway between those of the film's equilibria with its two neighbouring solids. In rev-vdW-DF2's tests of this slab with Cl, CO and an adatom, a finer k-mesh than the energies' moved an energy of adsorption by up to 0.01 eV (1.1%), a wider cell (where the site was the same) by 0.006 eV (0.5%), and more held layers by 0.04 eV (3.5%), where the percentages are of those energies' mean size. The film is taken to be this form of the crystal, though it may grow in another, or be amorphous.", "method": "Plane-wave PAW DFT in our DFT code. rev-vdW-DF2 made the structures and vibrations, from starts that learned potentials proposed, and r²SCAN+rVV10, optB88-vdW and RPBE are single points on those structures. optB88-vdW is close kin to rev-vdW-DF2, so their agreement shows little. RPBE has no dispersion, so it binds large fragments too weakly, to the slab and to each other. A star marks what is adsorbed. Energies are electronic, with no zero-point energy unless they say so. PET-MAD ran with D3 dispersion. The slab is Ti24Si48, with its lowest 30 atoms held, in a cell of 1.36 nm² by 25 Å, with a dipole correction. Its k-mesh is 2×2 shifted for structures and 3×3 for energies, which are extrapolated from a Gaussian smearing of 0.2 eV. Each energy had a search for lower electronic states. rev-vdW-DF2's also tested for a magnet, and the other methods have spin only where it found one. In a bond or a structure the slab's atoms are marked (s) and the layer's (l), and z is from the slab's highest atom under the layer alone. Atoms count as bonded within 1.22 times the sum of their covalent radii plus 0.1 Å, and hollows of different stacking aren't told apart. Wavenumbers are with the slab held still, so by the reduced mass the stretch of a bond to one of its atoms is too low, by up to about half where that atom is much the lighter. The layer is held still too, so the stretch of a heavy atom's bond to one of its light atoms can be several times too low. The layer serves as the surface. Its atoms stay near their places in the lowest arrangement found in which all touch the slab, and none of the slab's moves by over about 1.8 Å. Each energy is taken against that layer alone. Whatever the equation names is added to the whole layer. Whether such a layer would form, or last at a process's temperature, isn't tested here.", "the_layer_alone_in_rev-vdW-DF2": {"copies_by_their_bonds": {"Si to 4 Si and 2 Ti": 6, "Si to 2 Si and 1 Ti": 6}, "contacts_of_bonding_length_between_copies": {"Si–Si": 12}, "it_rebuilds_the_face": "It moves atoms of the slab by up to about 1.2 Å."}, "known_errors": ["Against 9 binding energies of H, O and small molecules on Ru, Rh and Ir, derived from measurements, the mean absolute error was 0.33 eV (29% of the mean size) in rev-vdW-DF2, 0.49 (43%) in r²SCAN+rVV10, 0.33 (29%) in optB88-vdW and 0.29 (25%) in RPBE. In rev-vdW-DF2, all of them were too strong. RPBE's error is mostly that of NH₃ and two alkanes, which it binds too weakly or not at all. In rev-vdW-DF2, 7 differences between them of over 0.2 eV (0.61 on average) were 25% off, and 100% had the right sign. So rev-vdW-DF2 missed our pass mark (0.2 eV and 25%, with differences under 50% off and 85% right in sign). Trends between faces are barely tested. No measured case had a halogen, a precursor or a large ligand, or was on Mo or a compound.", "That check is of clean faces. Among spectators only two values were checked, water's binding among O on Ru and CO's barrier to burning among O on Rh (with 0.44 of a layer, against the measured 0.5), and the mean absolute error was 0.18 eV (20% of the mean size) in rev-vdW-DF2, 0.33 (37%) in r²SCAN+rVV10, 0.18 (21%) in optB88-vdW and 0.27 (30%) in RPBE. These are too few for a pass.", "A lower arrangement may exist. A fragment that is no step's reactant has seldom had such a start.", "Of 161 random states and tops on covered faces, a search twice as long from another seed found one lower by over 0.1 eV for 29 (18%), by 1.12 eV at most, and only a higher one for 25. It found one for 1 of the 2 that had none.", "In 14 random cases with no spin in the narrower cells, VASP's r²SCAN+rVV10 gave the saddles' heights over their two ends within 0.008 eV of this program's on average (1.0% of their mean size), and 0.04 eV at worst."], "search": "The learned potential PET-MAD relaxed 40 starts, and then 16 changes to the lowest. Another learned potential relaxed the lowest again, with more starts. DFT relaxed 5 of the proposed structures.", "reaction": "SiH4(g) + HCl(g) → SiH2Cl* + 1.5 H2(g)", "its_energy_eV": {"covered": {"rev-vdW-DF2": -1.39, "r²SCAN+rVV10": -1.48, "optB88-vdW": -1.44, "RPBE": -0.87, "range": "0.61 eV, 47% of their mean size (0.09 eV without RPBE)", "signs": "agree"}, "clean": {"rev-vdW-DF2": -1.35, "r²SCAN+rVV10": -1.34, "optB88-vdW": -1.35, "RPBE": -0.68}}, "rise_from_the_clean_face_eV": {"rev-vdW-DF2": -0.04, "r²SCAN+rVV10": -0.14, "optB88-vdW": -0.09, "RPBE": -0.19, "range": "0.15 eV, 130% of their mean size (0.10 eV without RPBE)", "signs": "agree"}, "in_rev-vdW-DF2": {"bonded": "Si to 1 Si", "bonded_on_the_clean_face": "Si to 2 Si and 1 Ti", "bonds_to_the_slab_Å": {"Si1–Si(l)": [2.34]}, "own_bonds_Å": {"Si1–H2": 1.49, "Si1–H3": 1.49, "Si1–Cl4": 2.08}, "bader_charge_e": 0.09, "bader_charges_e": {"Si1": 2.09, "H2": -0.63, "H3": -0.63, "Cl4": -0.75}, "work_function_eV": {"the_layer_alone": 5.03, "with_it": 4.92}, "wavenumbers_cm-1": "21 31 60 105 295 457 505 645 758 897 2149 2168", "structure_Å": "Si1 0.00 0.00 3.29; H2 -1.27 0.57 3.84; H3 1.19 0.66 3.91; Cl4 0.06 -2.03 3.74; Si(l) 0.06 0.18 0.96"}, "run_times": ["a search for a fragment's layers with the learned potential PET-MAD (102 atoms): 2,171 s on 16 vCPUs (AMD EPYC).", "anneals by molecular dynamics, and relaxations with a learned potential, and not DFT (84 atoms): 143 s on one shared H100.", "relaxations with a learned potential, and not DFT, 2 runs (84 to 88 atoms): 1 to 13 s each on one shared H100.", "rev-vdW-DF2 relaxation of a slab in our DFT code, 7 runs (84 to 88 atoms): 62 to 287 s each on 16 vCPUs (AMD EPYC, Intel Xeon).", "rev-vdW-DF2 single point on a slab in our DFT code, with a search for lower electronic states, 4 runs (84 to 88 atoms): 19 to 446 s each on 16 vCPUs (AMD EPYC, Intel Xeon).", "a search for a fragment's poses with the learned potential PET-MAD (88 atoms): 239 s on 16 vCPUs (AMD EPYC).", "r²SCAN+rVV10 single point on a slab in our DFT code, with a search for lower electronic states, 2 runs (84 to 88 atoms): 125 to 177 s each on 16 vCPUs (AMD EPYC, Intel Xeon).", "optB88-vdW single point on a slab in our DFT code, with a search for lower electronic states, 2 runs (84 to 88 atoms): 48 to 71 s each on 16 vCPUs (AMD EPYC, Intel Xeon).", "RPBE single point on a slab in our DFT code, with a search for lower electronic states, 2 runs (84 to 88 atoms): 26 to 77 s each on 16 vCPUs (AMD EPYC, Intel Xeon).", "rev-vdW-DF2 force constants of an adsorbate by finite differences in our DFT code (88 atoms): 292 s on 16 vCPUs (AMD EPYC)."]}